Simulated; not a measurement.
{"formula": "CaSnSb", "space_group": "Cmcm", "property": "plasma frequency and Fermi velocity", "method": {"name": "r²SCAN+rVV10", "program": "The DFT code and BoltzTraP2 26.3.1", "known_error": "In our tests on 28 metals, its plasma frequencies missed the measured ones by 13% in the median and were mostly too high, most of all in the magnets Fe and FeSn, at 1.7 and 2.6 times the measured."}, "notes": ["BoltzTraP2 interpolated the bands from 1454 irreducible k-points. The sums over the Fermi surface are at 300 K, without spin–orbit coupling. The plasma frequency is Drude's, unscreened. All electrons are taken to have one mean free path λ, which isn't calculated. Correlations that make electrons heavier are left out."], "structure": {"cell": {"a": 4.557, "b": 16.927, "c": 4.267}, "sites": [["Ca", "4c", 0, 0.0956, 0.25], ["Sn", "4c", 0, 0.739, 0.25], ["Sb", "4c", 0, 0.4336, 0.25]], "relaxed_in": "r²SCAN+rVV10", "starting_structure": "a calculated one from the Alexandria database"}, "values": {"plasma_frequency_eV": 5.71, "rms_fermi_velocity_1e5_m_per_s": 8.92, "resistivity_times_mean_free_path_1e-16_ohm_m2": 14.6, "lowest_plasma_frequency_eV": 5.13, "highest_plasma_frequency_eV": 6.69, "resistivity_times_mean_free_path_along_best_axis_1e-16_ohm_m2": 11.3, "resistivity_times_mean_free_path_along_worst_axis_1e-16_ohm_m2": 17.4}, "ground_state": {"method": "r²SCAN+rVV10", "program": "dft", "energy_above_hull_meV_per_atom": 109, "magnetic_order": "none"}, "notes_on_the_results": {"notes": ["The plasma frequency is 6.69 eV along c, 5.16 along b and 5.13 along a, with a root mean square of 5.71. On their own k-mesh, these sums have 0.43 states per eV and atom at the Fermi level.", "The resistivity times λ is 11.3 × 10⁻¹⁶ Ω m² along c, 16.8 along a and 17.4 along b, with a harmonic mean of 14.6."]}, "run_times": {"this_property": ["r²SCAN+rVV10 single point with band energies (6 atoms, 270 k-points, bands at 88 k-points): 22 s on 4 vCPUs (Intel Xeon).", "r²SCAN+rVV10 single point with band energies, 6 runs (6 atoms, 270 k-points): from 8 s (bands at 216 k-points) to 17 s (bands at 572 k-points) on 16 vCPUs, summing to 72 s.", "BoltzTraP2, band interpolation and Boltzmann transport, 4 runs (6 atoms): from 8 s (4 bands, 88 irreducible k-points) to 18 s (6 bands, 1,454 irreducible k-points) on 4 vCPUs (AMD EPYC), summing to 54 s.", "Together these used 24 vCPU-minutes."]}}